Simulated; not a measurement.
{"formula": "Mg3FePt4", "space_group": "P4/mmm", "property": "relaxed structure and formation energy", "method": {"name": "r²SCAN", "program": "our DFT code", "known_error": "On magnetic metals in our tests, it missed measured formation enthalpies by 0.08 eV per atom and volumes by 2% on average. Its competing phases and elements may have used any of our builds. Put on one zero, their energies agreed within 0.13 meV per atom in nine of ten, but about one magnetic run in fifty ended in another state."}, "notes": ["A learned potential took the relaxation's first steps, and DFT finished it. No distortion of lower symmetry was looked for, except any that an order of spins or orbitals brings, so the crystal may be unstable against one.", "The values with spin–orbit coupling rest on a further run, with no atom moved and the spins started along c. All the others leave it out. In our tests on six compounds, our DFT code and VASP differed by 0.01 eV per atom on average in the coupling's effect on the formation energy.", "The hull is built from a list of measured and predicted phases of these elements, in the same method. Most of those were relaxed by a learned potential and then loosely by DFT, which in a few left the potential's cell as it was.", "In our tests the cohesive energies of 22 transition metals missed by 0.4 eV per atom on average, and a compound carries its elements' errors in proportion.", "The states at the Fermi level are averaged over about 0.1 eV.", "A label such as Mg1 counts that element's sites, in the structure's order.", "The formation energy is relative to hcp Mg, ferromagnetic bcc Fe and fcc Pt.", "Our list of phases has no other structure of this formula, so none was compared.", "r²SCAN puts the magnetic metals Cr, Fe and Co too low in energy beside many of their compounds, so one that has been made can seem unstable, most of all where that element is among its competing phases. In our tests, the formation energies of CoSb, Co₂P, Zr₂Co, HfCo₂, FeGe, FeSi and Cr₃Si lay about 0.1 to 0.2 eV per atom above measured ones, but those of Pt's alloys with Cr or Fe (CrPt₃, FePt, FePt₃ and Fe₃Pt) lay about as far below.", "r²SCAN can give a metal moments that are too large, or that the real one lacks, and can choose the wrong order."], "values": {"formation_energy_eV_per_atom": -0.75, "energy_above_hull_meV_per_atom": 19, "cohesive_energy_eV_per_atom": 4.82, "band_gap_eV": 0.0, "states_at_fermi_level_per_eV_per_atom": 0.3, "unenhanced_sommerfeld_coefficient_mJ_per_K2_per_mol_of_atoms": 0.71, "density_g_per_cm3": 12.44, "volume_Å3_per_atom": 15.17, "magnetic_order": "antiferromagnetic", "kind_of_order_is_decided_in_this_method": true, "net_moment_μB_per_formula_unit": 0.0, "formation_energy_with_spin_orbit_eV_per_atom": -0.719, "band_gap_with_spin_orbit_eV": 0.0, "states_at_fermi_level_with_spin_orbit_per_eV_per_atom": 0.3, "dimensions_of_bonding": 3, "is_polar": false, "nearest_neighbours_Å": {"Fe–Pt": 2.63, "Mg–Pt": 2.74}, "neighbours": {"Mg1": "8 Pt at 2.74 Å and 4 Mg at 2.92 Å [cuboctahedron]", "Mg2": "8 Pt (4 at 2.74 and 4 at 2.79 Å) and 4 Mg at 2.92 Å [cuboctahedron]", "Fe": "8 Pt at 2.63 Å and 4 Fe at 2.92 Å [distorted cuboctahedron]", "Pt1": "8 Mg at 2.74 Å and 4 Pt at 2.92 Å [cuboctahedron]", "Pt2": "4 Fe at 2.63 Å, 4 Mg at 2.79 Å and 4 Pt at 2.92 Å"}, "shortest_distances_of_other_pairs_Å": {"Mg–Fe": 3.51}, "lowest_mixture_of_other_formulas": [{"formula": "MgPt", "space_group": "P4/mmm", "share_of_atoms": 0.75, "formation_energy_eV_per_atom": -0.912, "structure_is_by_analogy": true}, {"formula": "FePt", "space_group": "P4/mmm", "share_of_atoms": 0.25, "formation_energy_eV_per_atom": -0.341, "structure_is_from": "the Materials Project"}], "energy_above_that_mixture_meV_per_atom": 19}, "structure": {"cell": {"a": 2.924, "c": 14.191}, "sites": [["Mg", "1a", 0, 0, 0], ["Mg", "2g", 0, 0, 0.2529], ["Fe", "1b", 0, 0, 0.5], ["Pt", "2h", 0.5, 0.5, 0.1264], ["Pt", "2h", 0.5, 0.5, 0.385]], "relaxed_in": "r²SCAN", "before_relaxation": {"source": "a calculated one from the Alexandria database", "space_group": "P4/mmm", "cell": {"a": 2.942, "c": 14.277}, "sites": [["Mg", "1a", 0, 0, 0], ["Mg", "2g", 0, 0, 0.2533], ["Fe", "1b", 0, 0, 0.5], ["Pt", "2h", 0.5, 0.5, 0.1265], ["Pt", "2h", 0.5, 0.5, 0.3832]]}}, "run_times": {"relaxation_and_ground_state": ["The learned potential PET-OMat, first guess at the structure, which DFT may not use (8 atoms): 13 s on 4 vCPUs (AMD EPYC).", "Our DFT code, r²SCAN single point, 10 runs: from 6 s (8 atoms, 507 k-points, light settings) to 29 s (8 atoms, 784 k-points, spin-polarised) on 4 vCPUs (AMD EPYC), summing to 2.8 min.", "Our DFT code, r²SCAN single point, 6 runs (spin-polarised): from 10 s (16 atoms, 200 k-points, light settings) to 46 s (32 atoms, 128 k-points, light settings) on 16 vCPUs (AMD EPYC), summing to 2.3 min.", "Our DFT code, r²SCAN relaxation (8 atoms, 324 k-points, spin-polarised, 5 steps): 10 s on 16 vCPUs (AMD EPYC).", "Our DFT code, r²SCAN single point with band energies (16 atoms, 392 k-points, bands at 126 k-points, spin-polarised): 31 s on 16 vCPUs (AMD EPYC).", "Our DFT code, r²SCAN single point with density of states (16 atoms, 98 k-points, 784-point k-mesh for the density of states, spin-polarised): 28 s on 16 vCPUs (AMD EPYC).", "Our DFT code, r²SCAN+SOC single point with density of states (16 atoms, 98 k-points, 784-point k-mesh for the density of states): 72 s on 16 vCPUs (AMD EPYC).", "Together these used 87 vCPU-minutes."]}}